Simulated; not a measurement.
{"fragment": "CO2", "formula": "CO2", "face": "IrAl(110)", "about": "Part of a network of reactions for the thermal atomic layer deposition of IrAl on itself. The slab was cut from the crystal at rev-vdW-DF2's lattice (a = 3.006 Å), and is 6.5 Å thick, with its lowest 50% of atoms held and Al and Ir outermost. In rev-vdW-DF2 it had the lowest surface energy, by only 1 to 3%, of 8 endings of 5 low-index faces that aren't polar, each in its smallest cell, at chemical potentials midway between those of the film's equilibria with its two neighbouring solids. In rev-vdW-DF2's tests of this slab with Cl, CO and an adatom, a finer k-mesh than the energies' moved an energy of adsorption by up to 0.04 eV (2.2%), a wider cell (where the site was the same) by 0.02 eV (1.0%), and more held layers by 0.08 eV (4.1%), where the percentages are of those energies' mean size.", "method": "Plane-wave PAW DFT. rev-vdW-DF2 made the structures and vibrations, from starts that learned potentials proposed, and r²SCAN+rVV10, optB88-vdW and RPBE are single points on those structures. optB88-vdW is close kin to rev-vdW-DF2, so their agreement shows little, and RPBE has no dispersion, so it binds large fragments too weakly. A star marks what is adsorbed. Each fragment is alone in its cell on a clean face, where a film that grows is crowded and rough. Energies are electronic, with no zero-point energy unless they say so. The slab is Al32Ir32, with its lowest 32 atoms held, in a cell of 1.02 nm² by 22.5 Å, with a dipole correction. Its k-mesh is 2×2 shifted for structures and 3×3 for energies, which are extrapolated from a Gaussian smearing of 0.2 eV. Each energy had a search for lower electronic states. rev-vdW-DF2's also tested for a magnet, and the other methods have spin only where it found one. Free molecules and solids were relaxed in rev-vdW-DF2 too, in cells and meshes of their own, and each method has one cutoff for them and the slab. Atoms count as bonded within 1.22 times the sum of their covalent radii plus 0.1 Å, and hollows of different stacking aren't told apart. Wavenumbers are with the slab held still, so by the reduced mass the stretch of a bond to one of its atoms is too low, by up to about half where that atom is much the lighter.", "search": "The learned potential PET-MAD relaxed 112 starts, which were made by docking it at random sites. It then tried 64 changes to the lowest. Another learned potential relaxed 144 more starts. DFT relaxed 4 of the proposed structures.", "known_errors": ["Against 9 binding energies of H, O and small molecules on Ru, Rh and Ir, derived from measurements, the mean absolute error was 0.33 eV (29% of the mean size) in rev-vdW-DF2, 0.49 (43%) in r²SCAN+rVV10, 0.33 (29%) in optB88-vdW and 0.29 (25%) in RPBE. In rev-vdW-DF2, all of them were too strong. RPBE's error is mostly that of NH₃ and two alkanes, which it binds too weakly or not at all. In rev-vdW-DF2, 7 differences between them of over 0.2 eV (0.61 on average) were 25% off, and 100% had the right sign. So rev-vdW-DF2 missed our pass mark (0.2 eV and 25%, with differences under 50% off and 85% right in sign). Trends between faces are barely tested. No measured case had a halogen, a precursor or a large ligand, or was on Mo or a compound.", "A random 75 early fragments were searched again, about three times as hard and from another seed. In rev-vdW-DF2 that found a state over 0.1 eV lower (3% of a mean formation energy) in 6 of them, by at most 0.8 eV. The larger ones among them had had about 50 to 65 starts on PET-MAD, where later ones have 112."], "first_starts_that_became_something_else_on_PET-MAD": {"CO* + O*": 9}, "adsorption_energy_eV": {"reaction": "CO2(g) → CO2*", "rev-vdW-DF2": -0.51, "r²SCAN+rVV10": -0.68, "optB88-vdW": -0.55, "RPBE": 0.33, "range": "1.01 eV, 195% of their mean size (0.17 eV without RPBE)", "signs": "differ, but only by RPBE's"}, "formation_energy_eV": {"reaction": "2 H2O(g) + CH4(g) → CO2* + 4 H2(g)", "rev-vdW-DF2": 1.48, "r²SCAN+rVV10": 1.65, "optB88-vdW": 1.32, "RPBE": 2.35, "range": "1.03 eV, 61% of their mean size (0.33 eV without RPBE)", "signs": "agree"}, "desorption": {"about": "Whole, by detailed balance with an ideal gas, assuming that every collision sticks with no barrier, on 15 sites a nm². It may react sooner. The adsorbate's atoms vibrate harmonically on a rigid slab, with imaginary modes and those under 50 cm⁻¹ raised to that, which understates the entropy of what is loosely bound.", "°C": [200, 300, 400], "rev-vdW-DF2_zero_point_change_on_adsorbing_eV": 0.02, "free_energy_of_adsorption_at_10_Pa_eV": {"rev-vdW-DF2": [0.71, 0.97, 1.22], "r²SCAN+rVV10": [0.54, 0.8, 1.05], "optB88-vdW": [0.67, 0.93, 1.18]}, "log10_rate_constant_per_s": {"rev-vdW-DF2": [11.7, 12.6, 13.2], "r²SCAN+rVV10": [9.9, 11.1, 11.9], "optB88-vdW": [11.2, 12.2, 12.8], "range": [1.8, 1.5, 1.3]}, "unbound_at_this_structure_or_too_weakly_bound_for_a_rate_in": ["RPBE"]}, "in_rev-vdW-DF2": {"bonded": "O to 1 Al (×2); C to 2 Al and 1 Ir", "bonds_to_the_slab_Å": {"O1–Al(s)": [1.88], "C2–Ir(s)": [2.04], "C2–Al(s)": [2.35, 2.35], "O3–Al(s)": [1.88]}, "own_bonds_Å": {"O1–C2": 1.3, "C2–O3": 1.3}, "bader_charge_e": -1.36, "bader_charges_e": {"O1": -1.26, "C2": 1.17, "O3": -1.26}, "work_function_eV": {"clean": 5.22, "with_it": 5.62}, "d_band_centre_of_the_bonded_atoms_when_clean_eV": -1.69, "largest_move_of_a_slab_atom_Å": 0.23, "wavenumbers_cm-1": "133 217 295 373 391 593 746 1145 1297", "poses_and_their_eV_above_it_on_the_structures_mesh": [["O to 1 Al (×2); C to 2 Al and 1 Ir", 0.0], ["O to 1 Al (×2); C to 2 Al and 1 Ir", 0.04], ["O to 1 Al; C to 1 Al and 1 Ir", 0.13], ["C to 1 Ir; O to 1 Al and 1 Ir", 0.16]], "structure_Å": "O1 0.00 0.00 1.88; C2 0.22 1.21 1.46; O3 1.29 1.82 1.88; Al(s) 0.07 -0.73 0.15; Al(s) 2.00 2.00 0.15; Ir(s) -0.76 1.90 -0.19"}, "run_times": ["a search for a fragment's poses with the learned potential PET-MAD (67 atoms): 532 s on 16 vCPUs (Intel Xeon).", "relaxations with a learned potential, and not DFT (67 atoms): 15 s on one shared H100.", "rev-vdW-DF2 relaxation of a slab, 5 runs (64 to 67 atoms): 18 to 79 s each on 16 vCPUs (AMD EPYC, Intel Xeon).", "rev-vdW-DF2 single point on a slab, with a search for lower electronic states, 3 runs (64 to 67 atoms): 18 to 173 s each on 16 vCPUs (AMD EPYC).", "r²SCAN+rVV10 single point on a slab, with a search for lower electronic states, 2 runs (64 to 67 atoms): 67 to 73 s each on 16 vCPUs (AMD EPYC).", "optB88-vdW single point on a slab, with a search for lower electronic states, 2 runs (64 to 67 atoms): 24 to 87 s each on 16 vCPUs (AMD EPYC, Intel Xeon).", "RPBE single point on a slab, with a search for lower electronic states, 2 runs (64 to 67 atoms): 18 s each on 16 vCPUs (AMD EPYC).", "rev-vdW-DF2 force constants of an adsorbate by finite differences in the DFT code (67 atoms): 180 s on 16 vCPUs (AMD EPYC)."]}